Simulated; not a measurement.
{"material": "amorphous SiO₂/largely crystalline HfO₂ with an oxide layer of 75% Ba and 25% Ta", "family": "dipole layers between amorphous silica and largely crystalline hafnia", "design": {"dopant": "Ta", "codopant": "Ba", "share": 75}, "added_cations_1e14_per_cm2": {"Ba": 5.44, "Ta": 1.81}, "method": "Learned potentials made this structure. NEP89 quenched the two films, and PET-MAD relaxed them, and then, with every mass set to 25 u, melted the middle of the stack at 5000 K, held it at 3200 K for 4.5 ps, cooled it to 1400 K in 9 ps and then to 100 K, and relaxed it. r²SCAN at 500 eV (PAW, Γ point, dipole correction) then relaxed it for up to 12 steps, towards 0.12 eV/Å. Atoms tagged 0 stayed where the potentials put them, and those tagged 2 moved as one body. The undoped stacks' and crystalline oxides' values were calculated beforehand in the DFT code, with the same PAW files. A threshold shift is the vacuum step of a blank, which is the same stack with a layer of HfO₂, less this stack's.", "check_against_measurements": "This method missed its check: for six elements, differences between mean shifts were 0.32 V off, where 0.25 was allowed and predicting no change gives 0.44. That supports a large change's direction, and not its size. The other quantities are unchecked. No measured shift was compared for Ba.", "limits": "There is no silicon channel, gate metal or fixed charge, and the layer was put at the interface by hand. The potentials have no explicit long-range electrostatics. PET-MAD's energies favour large dipoles more than r²SCAN's do, so it probably exaggerates differences between layers. The slab's free faces can set its gap. The melt's height is fixed by an assumed volume for each oxide, which the added thickness mostly repeats.", "note": "This is one small glass. Its step scatters from glass to glass by 0.6 to 1.2 V, depending on the layer, so only the mean of many is a prediction. A state's shares are as the DFT code divides it among the atoms, and another division would give other shares.", "zero_of_the_shifts": "The blank only adds HfO₂ to HfO₂, which should shift nothing, yet its vacuum step lies 0.26 ± 0.05 V from that of the stack with no layer, for an unknown cause. So the zero of these shifts is unsure by about that much, and those from the blank were mostly more negative than the measured ones.", "threshold_shift_of_all_cells_V": {"mean": -1.09, "standard_error": 0.079, "cells": 127, "mean_from_the_stack_with_no_layer": -0.825}, "r2SCAN": {"vacuum_step_hafnia_less_silica_eV": -0.433, "slab_gap_eV": 3.975, "highest_filled_state_shares": {"Si": 0.04, "O": 0.93, "Hf": 0.0, "Ba": 0.03, "Ta": 0.0}, "lowest_empty_state_shares": {"Si": 0.01, "O": 0.42, "Hf": 0.19, "Ba": 0.06, "Ta": 0.32}, "threshold_shift_V": -1.046, "largest_force_left_eV_per_angstrom": 0.111, "dopants": {"Ba": {"effective_coordination_number": 4.97, "oxygen_bond_angstrom": 2.69, "share_of_its_oxygens_on_Si": 0.86, "share_of_its_oxygens_on_Hf": 0.27}, "Ta": {"effective_coordination_number": 4.95, "oxygen_bond_angstrom": 1.917, "share_of_its_oxygens_on_Si": 0.0, "share_of_its_oxygens_on_Hf": 0.9}}, "Si_O_Si_bridges": 41, "oxygens_on_one_Si": 14, "O_O_bonds": 0}, "structure_from_the_learned_potentials": {"cell_angstrom": [10.5, 10.5, 30.0], "elements": "Si O Si O O O O O O Si O O Si O O O Si O O O Si O O O Si O O O O O Si O Si Si Si Si Si Si O O O O O Si Si O O O Si O O Si O Si Si O O Si O Si O O O O Si O O O O O Si O O Hf O O O O O O O O Hf Hf O Hf O O Hf O O O O O O O O O Hf Hf Hf Hf Hf Hf Hf O Hf O O O O O Hf Hf Hf Hf O O O Hf O O O Hf O O O Hf O O O O O Hf Hf O O O O Hf O Hf O O O O O O Ba O Ta Ba O O O Ba O Ba Ba O O Ba Ta", "tags": "0010100110000100011111110000010100001110001101101101011001100100011011102112212211121121212121122212121112211112112122112222112222121221121212211111111111111111111", "positions_angstrom": [[4.132, 8.754, 6.107], [2.688, 8.373, 5.405], [10.239, 6.931, 17.312], [7.721, 10.191, 6.468], [7.979, 3.248, 18.891], [3.812, 10.216, 6.715], [1.936, 1.716, 6.226], [1.655, 2.066, 10.766], [2.842, 10.33, 13.726], [5.612, 3.394, 6.819], [0.353, 2.418, 8.315], [10.269, 0.332, 6.822], [8.254, 7.881, 8.643], [9.526, 2.717, 10.495], [8.756, 3.938, 8.078], [3.432, 5.638, 8.526], [9.342, 2.672, 8.909], [0.521, 0.258, 14.816], [10.066, 6.648, 11.846], [6.154, 3.997, 13.312], [4.193, 9.2, 10.696], [7.887, 5.275, 11.692], [5.321, 4.755, 10.861], [1.998, 6.15, 12.839], [0.407, 1.832, 6.777], [3.043, 1.366, 8.495], [9.001, 9.326, 8.625], [4.945, 4.82, 6.396], [0.233, 7.231, 5.727], [1.472, 6.139, 10.141], [9.237, 6.753, 6.165], [3.415, 7.897, 10.058], [8.638, 3.799, 6.451], [2.546, 6.866, 9.15], [3.883, 5.871, 6.97], [1.753, 7.31, 6.253], [0.967, 5.834, 11.668], [6.628, 4.3, 11.833], [4.177, 2.442, 10.48], [9.83, 2.774, 5.95], [2.514, 5.866, 6.075], [5.71, 3.415, 8.423], [9.218, 2.294, 15.02], [9.759, 1.089, 14.101], [7.04, 8.724, 6.249], [6.793, 2.906, 10.857], [9.696, 6.867, 15.807], [8.46, 1.379, 8.431], [5.434, 3.341, 10.004], [10.425, 1.768, 12.73], [4.424, 7.41, 6.995], [4.479, 10.185, 13.496], [5.634, 8.903, 5.445], [8.45, 6.81, 11.63], [0.335, 2.675, 11.472], [9.16, 6.843, 7.788], [8.917, 5.226, 5.738], [2.972, 1.398, 10.093], [8.104, 7.373, 10.127], [3.354, 1.25, 6.927], [6.888, 8.104, 7.771], [0.704, 4.197, 11.869], [7.098, 3.296, 6.154], [4.581, 2.198, 6.415], [8.854, 0.055, 7.581], [3.627, 8.351, 18.603], [2.382, 2.169, 14.964], [1.863, 7.658, 7.872], [4.531, 9.007, 12.331], [5.512, 9.652, 9.97], [2.148, 0.6, 15.008], [8.114, 7.74, 5.502], [9.156, 1.632, 24.54], [6.686, 1.617, 19.385], [3.498, 5.712, 18.541], [6.347, 1.63, 24.591], [9.157, 5.134, 24.538], [0.739, 8.232, 17.378], [1.417, 3.381, 22.779], [3.912, 8.631, 24.541], [5.279, 5.061, 20.644], [0.043, 5.013, 20.635], [1.597, 8.889, 19.083], [10.451, 10.379, 24.167], [8.04, 5.133, 20.757], [4.136, 3.37, 20.477], [3.907, 1.637, 24.536], [2.701, 0.222, 19.037], [7.784, 1.632, 23.068], [2.726, 1.662, 21.009], [3.948, 6.88, 22.582], [0.285, 0.189, 18.887], [9.163, 8.633, 24.541], [5.274, 1.572, 20.812], [0.275, 3.154, 18.846], [3.904, 5.134, 24.542], [6.346, 5.13, 24.592], [3.942, 3.388, 22.582], [6.654, 4.926, 19.158], [5.201, 6.881, 24.167], [6.754, 8.78, 19.171], [2.536, 5.132, 23.066], [9.318, 3.402, 20.428], [9.782, 6.97, 20.514], [4.209, 6.957, 20.305], [6.667, 3.382, 22.778], [10.454, 6.881, 24.163], [6.016, 6.87, 19.183], [5.379, 8.734, 20.682], [8.016, 1.657, 20.948], [2.693, 3.149, 19.0], [9.193, 3.38, 22.584], [4.455, 9.263, 16.908], [1.556, 4.957, 19.261], [7.784, 5.132, 23.067], [4.127, 10.329, 20.46], [9.196, 10.38, 22.583], [1.097, 5.132, 24.589], [5.23, 1.029, 13.047], [9.379, 10.408, 20.451], [1.097, 1.63, 24.594], [6.353, 8.633, 24.593], [6.67, 10.38, 22.775], [5.196, 3.382, 24.165], [5.15, 9.767, 14.95], [1.228, 6.935, 19.676], [6.672, 6.883, 22.781], [5.204, 10.38, 24.166], [1.42, 10.382, 22.779], [3.947, 10.378, 22.584], [8.153, 8.559, 20.79], [9.197, 6.883, 22.581], [9.112, 7.004, 18.55], [2.539, 8.632, 23.067], [2.533, 1.632, 23.068], [0.07, 1.675, 20.902], [2.809, 5.081, 20.935], [1.423, 6.883, 22.773], [3.451, 4.692, 15.696], [10.447, 3.38, 24.167], [7.976, 10.49, 18.978], [7.789, 8.632, 23.068], [1.104, 8.63, 24.59], [0.136, 8.841, 20.608], [5.412, 0.019, 18.713], [2.734, 10.253, 16.276], [5.481, 3.222, 18.89], [7.818, 7.853, 12.618], [0.549, 3.629, 15.986], [2.832, 8.681, 20.946], [4.328, 5.77, 16.84], [6.64, 2.121, 14.919], [3.072, 10.423, 10.687], [6.36, 8.67, 17.2], [4.012, 7.459, 16.044], [3.48, 3.791, 13.152], [8.516, 0.128, 13.792], [7.721, 8.359, 15.033], [7.343, 10.418, 11.359], [6.086, 5.192, 17.078], [0.666, 5.585, 17.526], [1.58, 7.885, 14.664], [1.418, 1.66, 19.529]]}, "structure_after_r2SCAN": {"cell_angstrom": [10.5, 10.5, 30.0], "elements": "Si O Si O O O O O O Si O O Si O O O Si O O O Si O O O Si O O O O O Si O Si Si Si Si Si Si O O O O O Si Si O O O Si O O Si O Si Si O O Si O Si O O O O Si O O O O O Si O O Hf O O O O O O O O Hf Hf O Hf O O Hf O O O O O O O O O Hf Hf Hf Hf Hf Hf Hf O Hf O O O O O Hf Hf Hf Hf O O O Hf O O O Hf O O O Hf O O O O O Hf Hf O O O O Hf O Hf O O O O O O Ba O Ta Ba O O O Ba O Ba Ba O O Ba Ta", "tags": "0010100110000100011111110000010100001110001101101101011001100100011011102112212211121121212121122212121112211112112122112222112222121221121212211111111111111111111", "positions_angstrom": [[4.132, 8.754, 6.107], [2.688, 8.373, 5.405], [10.294, 7.424, 17.076], [7.721, 10.191, 6.468], [7.928, 3.89, 18.7], [3.812, 10.216, 6.715], [1.936, 1.716, 6.226], [1.691, 2.164, 10.738], [2.958, 10.868, 13.561], [5.612, 3.394, 6.819], [0.353, 2.418, 8.315], [10.269, 0.332, 6.822], [8.254, 7.881, 8.643], [9.555, 2.802, 10.473], [8.756, 3.938, 8.078], [3.432, 5.638, 8.526], [9.342, 2.672, 8.909], [0.646, 0.464, 14.72], [10.037, 6.732, 11.782], [6.242, 3.969, 13.312], [4.167, 9.204, 10.721], [7.926, 5.296, 11.721], [5.379, 4.753, 10.874], [1.884, 6.27, 12.875], [0.407, 1.832, 6.777], [3.043, 1.366, 8.495], [9.001, 9.326, 8.625], [4.945, 4.82, 6.396], [0.233, 7.231, 5.727], [1.481, 6.132, 10.146], [9.237, 6.753, 6.165], [3.384, 7.907, 10.065], [8.638, 3.799, 6.451], [2.546, 6.866, 9.15], [3.883, 5.871, 6.97], [1.753, 7.31, 6.253], [0.92, 5.898, 11.663], [6.698, 4.278, 11.833], [4.217, 2.456, 10.468], [9.83, 2.774, 5.95], [2.514, 5.866, 6.075], [5.71, 3.415, 8.423], [9.328, 2.502, 14.929], [9.818, 1.228, 14.087], [7.04, 8.724, 6.249], [6.866, 2.925, 10.816], [9.752, 7.265, 15.561], [8.46, 1.379, 8.431], [5.479, 3.343, 10.008], [10.396, 1.766, 12.622], [4.424, 7.41, 6.995], [4.525, 10.376, 13.341], [5.634, 8.903, 5.445], [8.418, 6.848, 11.615], [0.361, 2.737, 11.45], [9.16, 6.843, 7.788], [8.917, 5.226, 5.738], [2.993, 1.442, 10.092], [8.051, 7.358, 10.107], [3.354, 1.25, 6.927], [6.888, 8.104, 7.771], [0.671, 4.264, 11.917], [7.098, 3.296, 6.154], [4.581, 2.198, 6.415], [8.854, 0.055, 7.581], [3.572, 8.899, 18.418], [2.169, 2.675, 14.681], [1.863, 7.658, 7.872], [4.33, 9.027, 12.385], [5.544, 9.574, 10.066], [2.183, 1.097, 14.828], [8.114, 7.74, 5.502], [9.105, 2.262, 24.324], [6.627, 2.265, 19.185], [3.482, 6.269, 18.373], [6.296, 2.259, 24.374], [9.106, 5.764, 24.321], [0.738, 8.764, 17.121], [1.366, 4.01, 22.562], [3.861, 9.26, 24.325], [5.264, 5.683, 20.466], [0.024, 5.606, 20.449], [1.522, 9.471, 18.868], [10.4, 11.008, 23.95], [8.025, 5.795, 20.534], [4.091, 4.018, 20.261], [3.856, 2.266, 24.32], [2.634, 0.801, 18.828], [7.734, 2.261, 22.851], [2.664, 2.269, 20.785], [3.897, 7.509, 22.365], [0.221, 0.777, 18.668], [9.112, 9.262, 24.324], [5.218, 2.219, 20.594], [0.216, 3.762, 18.667], [3.853, 5.764, 24.325], [6.295, 5.76, 24.375], [3.891, 4.017, 22.365], [6.627, 5.58, 18.966], [5.15, 7.51, 23.95], [6.686, 9.43, 19.043], [2.485, 5.762, 22.849], [9.284, 4.016, 20.219], [9.732, 7.53, 20.289], [4.168, 7.564, 20.129], [6.616, 4.011, 22.561], [10.403, 7.511, 23.946], [5.978, 7.516, 19.021], [5.302, 9.382, 20.518], [7.965, 2.292, 20.731], [2.656, 3.74, 18.8], [9.142, 4.009, 22.367], [4.435, 9.792, 16.792], [1.509, 5.523, 19.032], [7.733, 5.761, 22.85], [4.048, 10.97, 20.26], [9.145, 11.009, 22.366], [1.047, 5.761, 24.372], [5.501, 0.978, 12.724], [9.338, 11.019, 20.232], [1.046, 2.26, 24.378], [6.302, 9.262, 24.376], [6.62, 11.01, 22.558], [5.146, 4.011, 23.948], [5.161, 10.064, 14.814], [1.156, 7.511, 19.428], [6.621, 7.512, 22.564], [5.153, 11.009, 23.949], [1.369, 11.011, 22.562], [3.896, 11.007, 22.367], [8.104, 9.175, 20.565], [9.146, 7.512, 22.364], [9.138, 7.466, 18.282], [2.488, 9.262, 22.85], [2.482, 2.261, 22.851], [0.022, 2.27, 20.69], [2.773, 5.71, 20.718], [1.372, 7.512, 22.556], [3.422, 5.184, 15.507], [10.396, 4.009, 23.951], [7.909, 11.137, 18.79], [7.738, 9.261, 22.852], [1.053, 9.259, 24.373], [0.067, 9.426, 20.371], [5.338, 0.635, 18.523], [2.879, 10.923, 16.126], [5.434, 3.888, 18.666], [7.784, 7.906, 12.585], [0.386, 4.489, 15.257], [2.758, 9.296, 20.722], [4.268, 6.278, 16.666], [6.783, 1.939, 14.832], [3.073, 10.452, 10.652], [6.37, 9.309, 17.056], [3.956, 7.961, 15.897], [3.58, 4.154, 13.101], [8.582, 0.227, 13.854], [7.422, 8.186, 15.039], [7.474, 10.419, 11.344], [6.096, 5.927, 16.851], [0.76, 6.096, 17.234], [1.592, 8.359, 14.443], [1.357, 2.261, 19.305]]}, "run_times": ["melt and quench of 2 cells with the learned potential PET-MAD, 64 runs (163 atoms): 2,052 to 5,131 s each on 4 vCPUs (AMD EPYC, Intel Xeon).", "r²SCAN relaxation, 128 runs (163 atoms): 124 to 1,197 s each on 16 vCPUs (AMD EPYC, Intel Xeon).", "HSE06 single point, 4 runs (163 atoms): 412 to 1,347 s each on 16 vCPUs (AMD EPYC, Intel Xeon)."]}